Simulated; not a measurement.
{"formula": "Mg14MnTiO16", "space_group": "Pmmm", "property": "orbital make-up of the electronic states", "method": {"name": "r²SCAN+U (U = 1.7 eV on Mn and 1.4 eV on Ti), with Löwdin's projections of the states", "program": "our DFT code", "known_error": "In our tests on eleven compounds of Cr to Ni, VASP's U, which acts on other orbitals than our DFT code's, gave the d states 1 to 9 points more of the valence edge, in one made the lowest empty state another band's, and moved the d states' centre up by up to 0.4 eV and the anion's p down by up to 0.6 in the five where those were compared, while another choice of orbitals often changes a share by 10 to 60% of itself."}, "notes": ["Our DFT code projects the states on free atoms' orbitals, made orthogonal by Löwdin's method, and our own script averages over energy, so counts and shares are approximate.", "A shell's centre is the mean energy of the middle 80% of its filled states, over all its element's atoms, and its marks are the means around their 10% and 90% points. Its count includes its share of the bonds, so a formally empty shell has one too.", "What a shell has below the lowest energy that is counted, as in the 2s bands of N, O and F, is left out, so its count can be short.", "Energies are from the valence-band top, and states are counted down to −12 eV. A shell may have gaps between its marks, so its centre is a mean and needn't be a level. Weight in a distant band can pull a mark far out, and the centre too.", "The U lowers the filled states of the shell that it acts on and raises the empty ones, so these figures depend on its size.", "The shares of the highest filled and the lowest empty state are means over any states that are degenerate with them. Those within 0.3 eV can differ, since a flatter band nearby can outweigh that state.", "The remaining notes are on the crystal's structure and ground state.", "In our tests on oxides, the gap in r²SCAN with a U missed measured ones by 0.5 eV on average, and was about as often too wide as too narrow.", "r²SCAN+U can choose the wrong magnetic order, or give one to a crystal that really has none."], "caution": "Some of these results are doubtful; see the notes after them.", "values": {"filled_shells": {"Mn 3d": {"electrons_per_atom": 5.2, "centre_eV": -4.55, "lower_mark_eV": -7.6, "upper_mark_eV": -2.2}, "Ti 3d": {"electrons_per_atom": 2.7, "centre_eV": -1.88, "lower_mark_eV": -7.4, "upper_mark_eV": 0.0}, "O 2p": {"electrons_per_atom": 5.5, "centre_eV": -5.99, "lower_mark_eV": -7.9, "upper_mark_eV": -4.7}}, "shares_within_0.3_eV_of_the_valence_band_top_percent": {"Ti 3d": 86, "O 2p": 11, "Mn 3d": 1, "the rest": 2}, "shares_within_0.3_eV_of_the_conduction_band_bottom_percent": {"Ti 3d": 4, "O 2p": 3, "Mn 3d": 1, "the rest": 92}, "shares_of_the_highest_filled_state_percent": {"Ti 3d": 86, "O 2p": 11, "the rest": 2}, "shares_of_the_lowest_empty_state_percent": {"the rest": 99}}, "structure": {"cell": {"a": 4.236, "b": 8.473, "c": 8.514}, "sites": [["Mg", "1a", 0, 0, 0], ["Mg", "1e", 0, 0.5, 0], ["Mg", "2o", 0.5, 0.2502, 0], ["Mg", "2p", 0.5, 0.2476, 0.5], ["Mg", "2s", 0.5, 0, 0.2469], ["Mg", "2t", 0.5, 0.5, 0.2473], ["Mg", "4u", 0, 0.2509, 0.2471], ["Mn", "1c", 0, 0, 0.5], ["Ti", "1g", 0, 0.5, 0.5], ["O", "1b", 0.5, 0, 0], ["O", "1d", 0.5, 0, 0.5], ["O", "1f", 0.5, 0.5, 0], ["O", "1h", 0.5, 0.5, 0.5], ["O", "2m", 0, 0.2493, 0], ["O", "2n", 0, 0.2511, 0.5], ["O", "2q", 0, 0, 0.2418], ["O", "2r", 0, 0.5, 0.2387], ["O", "4v", 0.5, 0.2497, 0.2511]], "relaxed_in": "r²SCAN+U (U = 1.7 eV on Mn and 1.4 eV on Ti)", "starting_structure": "a calculated one from the Materials Project"}, "ground_state": {"method": "r²SCAN+U", "program": "our DFT code", "energy_above_hull_meV_per_atom": 63, "magnetic_order": "antiferromagnetic"}, "notes_on_the_results": {"notes": ["The rest of the states lies in shells that aren't named, such as most elements' outer s, or in no orbital, as between the atoms. At the conduction-band bottom it is so large that the named shells are a poor description. Most metals' empty p shells aren't projected on, so their neighbours' counts and shares take in part of that weight.", "The remaining notes are on the crystal's structure and ground state.", "The lowest calculated mixture of competing phases rests on the fitted energy of Mn, with which that metal's compounds are usually off by 0.1 eV for each of its atoms, and seldom by over 0.3. Alloys and other metal-rich compounds of Mn are left out in r²SCAN+U, and one of them might lower the mixture.", "The electrons with a U may settle in several states, and this is the lowest that a search found in this cell."]}, "run_times": {"this_property": ["Our DFT code, r²SCAN+U single point with density of states (64 atoms, 3×3×3 k-mesh, 7×7×7 k-mesh for the density of states, spin-polarised): 13 min on 16 vCPUs (AMD EPYC)."]}}